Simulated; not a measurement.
{"formula": "MnInGaS4", "space_group": "R3m", "property": "band gap", "method": {"name": "HSE06, without phonons or spin–orbit coupling", "program": "dft", "known_error": "In our tests HSE06 left no gap in two magnets that are measured to have one of about 1 eV or more."}, "notes": ["The calculation keeps the crystal's symmetry, so it could miss a gap that needs orbitals or charges to order, or atoms to pair.", "The remaining notes are on the crystal's structure and ground state.", "A non-collinear magnetic order, of which none was calculated, may be lower.", "r²SCAN+rVV10 can give a metal moments that are too large, or that the real one lacks, and can choose the wrong order."], "caution": "The crystal's structure or ground state is in some doubt; see the notes after the results.", "values": {"band_gap_eV": 0.0}, "structure": {"cell": {"a": 3.801, "c": 36.214}, "sites": [["Mn", "3a", 0, 0, 0], ["In", "3a", 0, 0, 0.228], ["Ga", "3a", 0, 0, 0.4564], ["S", "3a", 0, 0, 0.1001], ["S", "3a", 0, 0, 0.3543], ["S", "3a", 0, 0, 0.5191], ["S", "3a", 0, 0, 0.9311]], "relaxed_in": "r²SCAN+rVV10", "starting_structure": "a calculated one from the Open Quantum Materials Database"}, "ground_state": {"method": "r²SCAN+rVV10", "program": "dft", "energy_above_hull_meV_per_atom": 89, "band_gap_eV": 0.0, "magnetic_order": "antiferromagnetic"}, "notes_on_the_results": {"notes": ["The bands touch, cross or nearly do, so any gap is under 0.05 eV.", "The band edges aren't followed once the gap has closed, so how far the bands overlap or have crossed is unknown.", "The remaining notes are on the crystal's structure and ground state.", "In its magnetic order, a distortion strains the crystal by up to 0.3% and shifts atoms by up to 0.02 Å, which is averaged out in the structure that is given.", "The ground state's bands, in r²SCAN+rVV10, touch or overlap only slightly, and that functional can close a real gap."]}, "run_times": {"this_property": ["HSE06 single point with band energies (14 atoms, 70 k-points, bands at 9 k-points, spin-polarised): 2.5 min on 16 vCPUs (AMD EPYC).", "HSE06 single point with band energies (14 atoms, 70 k-points, bands at 9 k-points, spin-polarised): 80 s on 32 vCPUs (AMD EPYC).", "PBEsol+U single point, 2 runs (14 atoms, 8 k-points, spin-polarised): 8 to 9 s each on 4 vCPUs (AMD EPYC).", "PBEsol+U search for the lowest filling of the orbitals (14 atoms, 8 k-points, spin-polarised, light settings): 15 s on 4 vCPUs (AMD EPYC).", "Together these used 85 vCPU-minutes."]}}